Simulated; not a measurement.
{"series": "Guests put into the same voids of amorphous Ru₅₀Ta₅₀, in which only the guest changes", "guest": "Zr", "host": "amorphous Ru₅₀Ta₅₀", "what": "One extra Zr atom, put in turn into each cell's roomiest void and the roomiest that lies 4.5 Å or more from that, and the lowest way that was found out of the place in which it comes to rest. That can be the site of a host atom, which it has pushed away. These are single hops, often uphill or with neighbours moving too, and not a path across the film.", "method": "Plane-wave PAW DFT in our DFT code, in neutral cells at the host's own lattice, with a Gaussian smearing of 0.1 eV and no vibrational terms. r²SCAN relaxed the atoms to about 0.025 eV/Å, and ran climbing-image elastic bands to 0.06, at the one k-point (¼, ¼, ¼) and without the program's default test that a top has only one unstable direction. Its energies are single points with a search for lower electronic states, on a shifted 2×2×2 mesh, with a smooth cutoff centred on 510 eV, and are extrapolated to no smearing. PBEsol and RPBE have the same structures, scaled to the host's volume in that functional, with no relaxation or search of their own, so a very low barrier can come out negative. They start from r²SCAN's state, or for a foreign guest from V to Ni afresh, with a moment on it.", "search": "The learned potential PET-MAD-S 1.6 let the guest fall, up to six times, to any lower state that it found within 2 Å or behind a barrier under 0.3 eV. It then pulled it in up to 16 directions until it rested in a well 2 Å or more away, and relaxed up to six of those paths. r²SCAN ran up to four of the lowest. From r²SCAN's start, another learned potential then made bands to up to 32 points around the guest, and r²SCAN ran up to three of the lowest. Where r²SCAN met a lower start, both searches proposed again from there, for up to six rounds in all. r²SCAN's lowest band from the last start that moves the guest 1.8 Å or more is given, with any that ends in a well preferred.", "definitions": "The solution energy is the cell's with the guest, less the host's and that of an atom of the guest's element. Where the host relaxed to a lower state once the guest was taken out, that state is the reference (host_settled_by_eV). The barrier is the path's top over its start, and the top over the element is the sum of those two. Any settling of the glass along the path counts in its top and end. An element's reference is its crystal, relaxed in each functional: hexagonal close-packed Zr. A rate is (kT/h) exp(−barrier/kT), with that prefactor assumed, for a guest that is already at the start. It ignores the hop back, and so is no rate of diffusion. Neighbours lie within 0.45 Å of the sum of the two covalent radii. Charges and volumes are Bader's, and are null where the program warned of unstable basins at or beside the guest, and for Be, whose charges proved erratic. Moments are Hirshfeld's, and in a host that is otherwise no magnet a small one on the cell alone may be an artefact. atoms_near lists those within 3.6 Å of the guest, by their x, y and z from it in Å. band is at the one k-point, and gives each image's distance of the guest from its start in Å, and its energy in eV. Of the other bands, an unfinished one was usually stopped as too high, so its top is no saddle, and one to no well ends under 0.05 eV below its top. band's_warnings are the program's own codes. estimated_change_at_a_relaxed_volume_eV comes from the pressures and the bulk modulus, and isn't included in any value.", "lab_check": "This missed its check. In 16 scored cases in glasses of metals alone, the main method's mean barrier was on average 48% from the measured activation energy of diffusion (Hahn et al., 1987; Dörner and Mehrer, 1991; Sharma et al., 1994; Faupel et al., 2003; Rigoni et al., 2024), and too low in all, where our mark was 20%. So these single hops' barriers and rates shouldn't be taken for those of long-range diffusion. Changes between guests in one glass were off by a mean of 0.18 eV, or 65% of their measured size, and 8 of the 8 over 0.3 eV had the right sign. Ag's mean barrier in CuZr was 32% over a doubtful measurement that we had set aside beforehand. No solution energy was checked.", "known_errors": "Sites differ, so in nitrides and carbides a case's mean solution energy has a standard error of about 0.24 eV (34% of its typical size), and its mean barrier one of 0.23 eV (18%). In other hosts those are 0.16 eV (26%) and 0.18 eV (16%). A missed path leaves a barrier too high, and a missed site leaves a solution energy too high and usually its barrier too low. A settling of the glass that no run exposed counts as binding, and leaves a solution energy too low. The later rounds of the search lowered the first round's top by over 0.1 eV in 161 of 791 voids. In 5% of hops the motion across the top is chiefly the host's, so the barrier of the guest's own step may differ. In 15 cases, a search twice as hard from another seed moved 90 solution energies by a mean of 0.24 eV (31% of their mean size): 22 down and 14 up by over 0.1 eV, and at worst by 2.0. It moved 88 barriers by a mean of 0.29 eV (22% of their mean size): 22 down and 24 up by over 0.1 eV, and at worst by 2.5. It moved those 15 cases' mean barriers by a mean of 0.16 eV (12% of their mean size). Going from the one k-point to the mesh moved 1309 barriers of voids and vacancies by a mean of 0.05 eV (5% of their mean size), and a 3×3×3 mesh then moved 16 voids' barriers by a mean of 0.02 eV (1% of their mean size). VASP's r²SCAN, on the same structures, differed from 23 barriers by a mean of 0.005 eV (0.5% of their mean size). The test of a top's order left 13 voids' barriers unchanged, 12 of them in metallic glasses. Three more, in trial cells of nitrides, gave no comparison, as the repeat found a lower start. No larger cell was tried.", "the_host": {"cells": "3 periodic cells with no surface, chosen from four or five for a low energy and no strong Bragg peak, though so small a cell can be partly ordered or demixed. Learned potentials quenched them from the melt (NEP89, under 1 GPa, at about 9 K/ps; PET-MAD-S 1.6 at about 60 and 70 K/ps). The learned PET-MAD-S 1.6 annealed each briefly and kept whichever of 550 or more local disturbances, swaps of unlike atoms among them, lowered it, and r²SCAN relaxed it to about zero stress. Such a glass can still settle further, and a deposited film can be more porous, less pure or crystalline.", "atoms_in_a_cell": {"Ru": 50, "Ta": 50}, "in_r²SCAN_without_spin": {"density_g_cm3": 14.5, "one_cell's_rough_bulk_modulus_GPa": 250, "states_at_the_Fermi_level_per_eV_and_atom": 0.72, "mean_Bader_charges_e": {"Ru": -1.0, "Ta": 1.0}}}, "over_the_voids": {"solution_energy_eV": {"count": 6, "mean": {"r²SCAN": 0.4, "PBEsol": 0.32, "RPBE": 0.36}, "r²SCAN's_range": [-1.12, 1.18], "r²SCAN's_standard_error": 0.35, "methods'_agreement_beyond_0.05_eV": {"on_each_member's_sign": {"agree": 5, "disagree": 0, "too_close_to_tell": 1}, "on_each_pair's_order": {"agree": 14, "disagree": 0, "too_close_to_tell": 1}}}, "barrier_eV": {"count": 6, "mean": {"r²SCAN": 1.74, "PBEsol": 1.79, "RPBE": 1.6}, "r²SCAN's_range": [0.74, 2.76], "r²SCAN's_standard_error": 0.34, "methods'_agreement_beyond_0.05_eV": {"on_each_member's_sign": {"agree": 6, "disagree": 0}, "on_each_pair's_order": {"agree": 13, "disagree": 0, "too_close_to_tell": 2}}}, "top_over_the_element_eV": {"count": 6, "mean": {"r²SCAN": 2.14, "PBEsol": 2.1, "RPBE": 1.97}, "r²SCAN's_range": [1.64], "r²SCAN's_standard_error": 0.24, "methods'_agreement_beyond_0.05_eV": {"on_each_member's_sign": {"agree": 6, "disagree": 0}, "on_each_pair's_order": {"agree": 12, "disagree": 2, "too_close_to_tell": 1}}}}, "voids": [{"cell": 1, "solution_energy_eV": {"r²SCAN": 0.1, "PBEsol": -0.03, "RPBE": 0.08}, "barrier_eV": {"r²SCAN": 1.65, "PBEsol": 1.58, "RPBE": 1.46}, "top_over_the_element_eV": {"r²SCAN": 1.75, "PBEsol": 1.55, "RPBE": 1.54}, "end_over_start_eV": {"r²SCAN": 1.05, "PBEsol": 1.0, "RPBE": 0.9}, "log10_of_the_hop's_rate_per_s": {"100 °C": {"r²SCAN": -9.4, "PBEsol": -8.5, "RPBE": -6.8, "spread": 2.6}, "400 °C": {"r²SCAN": 0.8, "PBEsol": 1.3, "RPBE": 2.2, "spread": 1.4}}, "in_r²SCAN": {"start's_distance_from_the_void_Å": 1.1, "at_the_start": {"neighbours": {"Ru": {"count": 7, "shortest_Å": 2.38, "mean_Å": 2.85}, "Ta": {"count": 7, "shortest_Å": 2.71, "mean_Å": 3.05}}, "charge_e": 1.24, "volume_Å³": 12.7, "moment_μB": 0.0}, "host_atoms_displaced_over_1_Å_at_the_start": {}, "rise_in_the_cell's_pressure_on_insertion_GPa": 2.94, "estimated_change_at_a_relaxed_volume_eV": {"solution_energy": -0.17, "barrier": -0.17}, "at_the_top": {"neighbours": {"Ru": {"count": 5, "shortest_Å": 2.73, "mean_Å": 2.92}, "Ta": {"count": 8, "shortest_Å": 2.83, "mean_Å": 3.2}}, "charge_e": 1.35, "volume_Å³": 14.6, "moment_μB": 0.0, "atoms_near": "Ru 0.87 -0.91 -2.43; Ru 0.40 1.56 2.22; Ru -1.29 0.99 -2.24; Ta 1.25 -0.93 2.36; Ta 1.06 2.08 -1.77; Ru -0.54 -2.56 1.48; Ta 1.13 -2.80 -0.52; Ta -1.72 -0.11 2.57; Ta -2.19 2.22 -0.10; Ta -3.15 -1.05 0.33; Ru 3.12 -1.22 0.35; Ta -1.36 -2.27 -2.32"}, "moving_most_across_the_top": "the guest", "at_the_end": {"neighbours": {"Ru": {"count": 6, "shortest_Å": 2.73, "mean_Å": 3.02}, "Ta": {"count": 7, "shortest_Å": 2.87, "mean_Å": 3.01}}, "charge_e": 1.31, "volume_Å³": 14.0, "moment_μB": 0.0}, "jump_Å": 3.03, "neighbours_left_behind": 8, "other_atoms_that_moved_over_1_Å": ["Ru 2.6", "Ru 1.6"], "band": [[0.0, 0.0], [0.3, 0.46], [0.8, 0.77], [1.2, 0.35], [1.5, 0.2], [1.6, 0.99], [1.9, 1.26], [2.0, 1.4], [2.3], [2.7, 1.22], [3.0, 0.96]], "other_bands'_tops_eV": ["1.78", "2.10 (unfinished)", "2.15 (unfinished)", "2.99 (unfinished)"], "moved_with_spin": false, "rise_in_the_cell's_pressure_from_start_to_top_GPa": 1.18}}, {"cell": 1, "solution_energy_eV": {"r²SCAN": 0.99, "PBEsol": 0.83, "RPBE": 0.91}, "barrier_eV": {"r²SCAN": 1.68, "PBEsol": 1.63, "RPBE": 1.51}, "top_over_the_element_eV": {"r²SCAN": 2.66, "PBEsol": 2.46, "RPBE": 2.42}, "end_over_start_eV": {"r²SCAN": 1.59, "PBEsol": 1.53, "RPBE": 1.42}, "log10_of_the_hop's_rate_per_s": {"100 °C": {"r²SCAN": -9.7, "PBEsol": -9.1, "RPBE": -7.5, "spread": 2.2}, "400 °C": {"r²SCAN": 0.6, "PBEsol": 1.0, "RPBE": 1.9, "spread": 1.3}}, "in_r²SCAN": {"start's_distance_from_the_void_Å": 1.7, "at_the_start": {"neighbours": {"Ru": {"count": 8, "shortest_Å": 2.73, "mean_Å": 3.09}, "Ta": {"count": 7, "shortest_Å": 2.61, "mean_Å": 3.03}}, "charge_e": 1.27, "volume_Å³": 13.6, "moment_μB": 0.0, "atoms_near": "Ta 1.79 1.60 -1.02; Ru -1.08 1.94 1.59; Ru -2.30 -0.78 -1.26; Ta -2.12 -0.78 1.56; Ta -0.03 -1.63 -2.39; Ru 0.14 -2.11 2.08; Ta 0.49 0.26 2.93; Ru 2.55 -0.90 -1.40; Ru 1.96 2.16 1.47; Ta -2.61 1.92 -0.52; Ru -0.96 0.92 -3.01; Ru -0.98 -3.17 0.10; Ru -0.46 3.15 -0.99; Ta 2.83 -0.68 1.65; Ta 1.81 -2.85 -0.19"}, "host_atoms_displaced_over_1_Å_at_the_start": {"Ru": 2, "Ta": 2}, "rise_in_the_cell's_pressure_on_insertion_GPa": 3.37, "estimated_change_at_a_relaxed_volume_eV": {"solution_energy": -0.22, "barrier": -0.07}, "at_the_top": {"neighbours": {"Ru": {"count": 6, "shortest_Å": 2.5, "mean_Å": 2.98}, "Ta": {"count": 7, "shortest_Å": 2.63, "mean_Å": 3.01}}, "charge_e": 1.1, "volume_Å³": 13.8, "moment_μB": 0.0}, "moving_most_across_the_top": "Ta, 2.6 Å from the guest", "at_the_end": {"neighbours": {"Ru": {"count": 6, "shortest_Å": 2.51, "mean_Å": 2.92}, "Ta": {"count": 9, "shortest_Å": 2.65, "mean_Å": 3.25}}, "charge_e": 1.23, "volume_Å³": 13.6, "moment_μB": 0.0}, "jump_Å": 2.59, "neighbours_left_behind": 6, "other_atoms_that_moved_over_1_Å": ["Ta 2.1", "Ta 1.3", "Ru 1.2"], "band": [[0.0, 0.0], [0.2, 0.05], [0.6, 0.17], [0.9, 0.49], [1.1, 0.9], [1.5, 1.29], [1.9, 1.46], [2.2, 1.59], [2.4, 1.65], [2.6, 1.57]], "other_bands'_tops_eV": ["3.37 (unfinished)", "4.98 (unfinished)"], "moved_with_spin": false, "rise_in_the_cell's_pressure_from_start_to_top_GPa": 0.49}}, {"cell": 2, "took_the_site_of_a_host_atom": "Ta", "solution_energy_eV": {"r²SCAN": -1.12, "RPBE": -0.96}, "barrier_eV": {"r²SCAN": 2.76, "PBEsol": 2.74, "RPBE": 2.58}, "top_over_the_element_eV": {"r²SCAN": 1.64, "PBEsol": 1.77, "RPBE": 1.61}, "end_over_start_eV": {"r²SCAN": 2.46, "PBEsol": 2.16, "RPBE": 2.19}, "log10_of_the_hop's_rate_per_s": {"100 °C": {"r²SCAN": -24.4, "PBEsol": -24.2, "RPBE": -21.9, "spread": 2.5}, "400 °C": {"r²SCAN": -7.5, "PBEsol": -7.4, "RPBE": -6.1, "spread": 1.4}}, "in_r²SCAN": {"start's_distance_from_the_void_Å": 1.9, "at_the_start": {"neighbours": {"Ru": {"count": 7, "shortest_Å": 2.69, "mean_Å": 3.0}, "Ta": {"count": 7, "shortest_Å": 2.94, "mean_Å": 3.13}}, "charge_e": 1.47, "volume_Å³": 13.8, "moment_μB": 0.0, "atoms_near": "Ru -1.36 0.96 2.12; Ru 2.52 -1.32 -0.05; Ru 0.84 2.39 1.31; Ru -0.30 1.16 -2.65; Ta 1.07 -0.96 -2.57; Ta -2.92 -0.13 0.38; Ru -1.46 -1.63 -2.09; Ta 2.55 1.35 -1.04; Ta 0.39 -3.13 -0.30; Ta -0.91 -1.63 2.57; Ta 0.26 3.13 -0.99; Ru -2.25 2.26 -0.85; Ta 1.49 0.36 2.92; Ru -2.05 -2.61 0.43"}, "host_atoms_displaced_over_1_Å_at_the_start": {"Ru": 1, "Ta": 2}, "rise_in_the_cell's_pressure_on_insertion_GPa": 3.35, "estimated_change_at_a_relaxed_volume_eV": {"solution_energy": -0.24, "barrier": -0.16}, "at_the_top": {"neighbours": {"Ru": {"count": 8, "shortest_Å": 2.59, "mean_Å": 3.22}, "Ta": {"count": 7, "shortest_Å": 2.66, "mean_Å": 3.15}}, "charge_e": 1.31, "volume_Å³": 15.1, "moment_μB": 0.0, "atoms_near": "Ru 1.30 2.07 0.87; Ta -2.59 -0.46 -0.33; Ta -0.36 -2.24 2.05; Ta 1.96 -0.03 2.40; Ta 1.21 -1.37 -2.54; Ru -2.02 1.85 -1.53; Ta 0.64 2.64 -1.61; Ru 2.63 -1.75 -0.19; Ta 2.83 0.87 -1.22; Ru -0.17 0.64 -3.16; Ru -0.70 0.04 3.19; Ru -1.00 3.14 0.60; Ru -1.75 -2.96 0.03; Ru -1.29 -2.04 -2.62"}, "moving_most_across_the_top": "Ru, 3.3 Å from the guest", "at_the_end": {"neighbours": {"Ru": {"count": 6, "shortest_Å": 2.48, "mean_Å": 2.93}, "Ta": {"count": 6, "shortest_Å": 2.78, "mean_Å": 3.04}}, "charge_e": 1.2, "volume_Å³": 14.7, "moment_μB": 0.0}, "jump_Å": 2.1, "neighbours_left_behind": 7, "other_atoms_that_moved_over_1_Å": ["Ru 2.2", "Ta 1.3", "Ta 1.2", "Ru 1.2", "Ta 1.1", "Ta 1.0"], "band": [[0.0, 0.0], [0.1, 0.22], [0.2, 0.45], [0.3, 0.89], [0.5, 2.0], [0.7, 2.7], [0.8, 2.44], [1.2, 2.41], [1.6, 2.39], [1.9, 2.47], [2.1, 2.43]], "band's_warnings": ["neb_end_point"], "moved_with_spin": false, "rise_in_the_cell's_pressure_from_start_to_top_GPa": 1.01}}, {"cell": 2, "solution_energy_eV": {"r²SCAN": 1.18, "RPBE": 1.04}, "barrier_eV": {"r²SCAN": 0.94, "PBEsol": 1.12, "RPBE": 0.92}, "top_over_the_element_eV": {"r²SCAN": 2.12, "PBEsol": 2.1, "RPBE": 1.97}, "end_over_start_eV": {"r²SCAN": -0.32, "PBEsol": -0.1, "RPBE": -0.22}, "log10_of_the_hop's_rate_per_s": {"100 °C": {"r²SCAN": 0.2, "PBEsol": -2.2, "RPBE": 0.4, "spread": 2.6}, "400 °C": {"r²SCAN": 6.1, "PBEsol": 4.8, "RPBE": 6.2, "spread": 1.4}}, "in_r²SCAN": {"start's_distance_from_the_void_Å": 1.3, "at_the_start": {"neighbours": {"Ru": {"count": 6, "shortest_Å": 2.61, "mean_Å": 2.89}, "Ta": {"count": 7, "shortest_Å": 2.75, "mean_Å": 3.04}}, "charge_e": 1.29, "volume_Å³": 13.4, "moment_μB": 0.0, "atoms_near": "Ru 2.24 -0.09 1.34; Ru -0.11 2.06 -1.73; Ru -0.08 -2.49 -1.16; Ta -2.30 0.23 -1.50; Ta -0.81 -2.04 1.78; Ru -1.91 2.11 0.58; Ta 1.26 2.50 0.80; Ru 2.45 -1.21 -1.47; Ta -1.36 0.48 2.80; Ta 2.42 1.25 -1.60; Ta 1.92 -2.53 0.49; Ta 0.27 -0.78 -3.16; Ru -2.63 -1.95 -0.08"}, "host_atoms_displaced_over_1_Å_at_the_start": {"Ru": 1, "Ta": 1}, "rise_in_the_cell's_pressure_on_insertion_GPa": 3.51, "estimated_change_at_a_relaxed_volume_eV": {"solution_energy": -0.26, "barrier": -0.08}, "at_the_top": {"neighbours": {"Ru": {"count": 6, "shortest_Å": 2.47, "mean_Å": 2.82}, "Ta": {"count": 7, "shortest_Å": 2.87, "mean_Å": 3.09}}, "charge_e": 1.26, "volume_Å³": 12.9, "moment_μB": 0.0, "atoms_near": "Ru 1.80 -1.37 -1.00; Ru 0.28 0.23 2.53; Ru -1.03 2.10 -1.28; Ru -1.10 -2.43 -0.56; Ta 1.49 1.71 -1.76; Ta -1.84 -1.26 1.83; Ta -0.06 2.59 1.34; Ru 2.54 1.49 0.56; Ta -0.83 -0.91 -2.76; Ta 0.90 -2.65 1.15; Ta -3.03 -0.04 -0.73; Ru -2.74 1.85 1.10"}, "moving_most_across_the_top": "Ta, 2.9 Å from the guest", "at_the_end": {"neighbours": {"Ru": {"count": 8, "shortest_Å": 2.51, "mean_Å": 2.97}, "Ta": {"count": 6, "shortest_Å": 2.82, "mean_Å": 3.09}}, "charge_e": 1.42, "volume_Å³": 13.3, "moment_μB": 0.0}, "jump_Å": 2.04, "neighbours_left_behind": 4, "other_atoms_that_moved_over_1_Å": ["Ta 1.7", "Ru 1.4", "Ru 1.2", "Ta 1.1"], "band": [[0.0, 0.0], [0.1, 0.2], [0.2, 0.3], [0.3, 0.48], [0.3, 0.64], [0.6, 0.69], [1.0, 0.89], [1.2, 0.95], [1.4, 0.84], [1.8, -0.06], [2.0, -0.31]], "other_bands'_tops_eV": ["1.68 (unfinished)", "5.03 (unfinished)"], "moved_with_spin": false, "rise_in_the_cell's_pressure_from_start_to_top_GPa": 0.51}}, {"cell": 3, "took_the_site_of_a_host_atom": "Ru", "solution_energy_eV": {"r²SCAN": 0.33, "PBEsol": 0.31, "RPBE": 0.28}, "barrier_eV": {"PBEsol": 2.79, "RPBE": 2.46}, "top_over_the_element_eV": {"PBEsol": 3.1, "RPBE": 2.74}, "end_over_start_eV": {"PBEsol": 0.96, "RPBE": 0.93}, "log10_of_the_hop's_rate_per_s": {"100 °C": {"r²SCAN": -23.2, "PBEsol": -24.8, "RPBE": -20.3, "spread": 4.5}, "400 °C": {"r²SCAN": -6.9, "PBEsol": -7.8, "RPBE": -5.3, "spread": 2.5}}, "in_r²SCAN": {"start's_distance_from_the_void_Å": 3.3, "at_the_start": {"neighbours": {"Ru": {"count": 7, "shortest_Å": 2.58, "mean_Å": 3.0}, "Ta": {"count": 7, "shortest_Å": 2.71, "mean_Å": 3.06}}, "charge_e": 1.33, "volume_Å³": 13.5, "moment_μB": 0.0, "atoms_near": "Ru -0.77 0.07 -2.46; Ta 1.94 -1.16 1.49; Ru -0.42 2.08 1.72; Ru 2.01 1.91 0.33; Ru -0.49 -0.28 2.85; Ta -1.75 -2.01 1.36; Ta -1.36 2.55 -0.86; Ta -0.53 -2.51 -1.68; Ta 1.52 1.43 -2.33; Ta -2.90 -0.91 -1.08; Ru 3.16 -0.31 -0.71; Ru 1.57 -1.20 -2.59; Ta -2.88 0.83 1.32; Ru 0.28 -3.36 0.82"}, "host_atoms_displaced_over_1_Å_at_the_start": {"Ru": 3, "Ta": 1}, "rise_in_the_cell's_pressure_on_insertion_GPa": 3.47, "estimated_change_at_a_relaxed_volume_eV": {"solution_energy": -0.24, "barrier": -0.25}, "at_the_top": {"neighbours": {"Ru": {"count": 6, "shortest_Å": 2.6, "mean_Å": 2.86}, "Ta": {"count": 7, "shortest_Å": 2.78, "mean_Å": 3.3}}, "charge_e": 1.4, "volume_Å³": 13.9, "moment_μB": 0.0, "atoms_near": "Ru -1.86 1.59 0.88; Ru -0.82 -1.04 2.27; Ru -0.91 -0.65 -2.41; Ru 2.42 1.23 -0.41; Ta 1.53 -2.18 0.79; Ta -1.71 1.82 -1.59; Ru 1.89 0.00 2.38; Ta 1.38 0.45 -2.85; Ta -1.83 -2.74 0.68; Ta 1.41 2.65 1.60; Ru 2.96 -1.33 -1.24"}, "moving_most_across_the_top": "Ru, 2.6 Å from the guest", "at_the_end": {"neighbours": {"Ru": {"count": 7, "shortest_Å": 2.71, "mean_Å": 2.86}, "Ta": {"count": 9, "shortest_Å": 2.95, "mean_Å": 3.34}}, "charge_e": 1.52, "volume_Å³": 13.4, "moment_μB": 0.0}, "jump_Å": 2.12, "neighbours_left_behind": 5, "other_atoms_that_moved_over_1_Å": ["Ru 2.2", "Ru 1.9", "Ru 1.4", "Ru 1.2", "Ta 1.1"], "band": [[0.0, 0.0], [0.1, 0.08], [0.2, 0.39], [0.3, 0.79], [0.7, 1.98], [1.0, 2.52], [1.2, 2.75], [1.6, 2.05], [2.0, 1.3], [2.1, 1.16], [2.1, 1.02]], "other_bands'_tops_eV": ["3.43 (unfinished)", "3.48 (unfinished)", "3.76 (unfinished)", "3.83 (unfinished)"], "moved_with_spin": false, "rise_in_the_cell's_pressure_from_start_to_top_GPa": 1.5}}, {"cell": 3, "doubts": ["Some of these results are doubtful; see the notes after them."], "solution_energy_eV": {"r²SCAN": 0.9, "PBEsol": 0.8, "RPBE": 0.82}, "barrier_eV": {"r²SCAN": 0.74, "PBEsol": 0.85, "RPBE": 0.7}, "top_over_the_element_eV": {"r²SCAN": 1.64, "PBEsol": 1.64, "RPBE": 1.52}, "end_over_start_eV": {"r²SCAN": 0.73, "PBEsol": 0.85, "RPBE": 0.71}, "log10_of_the_hop's_rate_per_s": {"100 °C": {"r²SCAN": 2.9, "PBEsol": 1.4, "RPBE": 3.5, "spread": 2.1}, "400 °C": {"r²SCAN": 7.6, "PBEsol": 6.8, "RPBE": 7.9, "spread": 1.1}}, "in_r²SCAN": {"start's_distance_from_the_void_Å": 1.2, "at_the_start": {"neighbours": {"Ru": {"count": 8, "shortest_Å": 2.53, "mean_Å": 2.97}, "Ta": {"count": 7, "shortest_Å": 2.69, "mean_Å": 3.23}}, "charge_e": 1.31, "volume_Å³": 13.2, "moment_μB": 0.0, "atoms_near": "Ru 2.44 0.63 -0.26; Ru -2.56 -0.24 -0.25; Ta -0.77 -2.47 0.72; Ta 0.07 2.51 1.20; Ru 0.71 2.08 -1.72; Ru -0.86 -1.84 -2.08; Ru 1.78 -1.39 1.86; Ta 1.66 -0.65 -2.41; Ru -0.89 0.58 2.87; Ta -1.79 2.48 -0.97; Ta -1.05 0.59 -3.13; Ru 1.16 -3.10 -0.79; Ru -2.66 1.97 1.36"}, "host_atoms_displaced_over_1_Å_at_the_start": {"Ru": 1}, "rise_in_the_cell's_pressure_on_insertion_GPa": 3.22, "estimated_change_at_a_relaxed_volume_eV": {"solution_energy": -0.21, "barrier": -0.06}, "at_the_top": {"neighbours": {"Ru": {"count": 5, "shortest_Å": 2.4, "mean_Å": 2.7}, "Ta": {"count": 8, "shortest_Å": 2.67, "mean_Å": 3.26}}, "charge_e": 1.13, "volume_Å³": 13.4, "moment_μB": 0.0, "atoms_near": "Ru 1.45 -1.89 -0.22; Ru -1.80 0.83 1.39; Ta -0.54 2.43 -0.97; Ru 1.65 0.48 -2.12; Ta 0.09 -0.66 2.71; Ru -1.59 0.08 -2.29; Ta -1.07 -2.35 -1.51; Ta 2.40 1.82 0.20; Ru -0.94 -2.84 1.05; Ta -3.33 -0.76 -0.52"}, "moving_most_across_the_top": "the guest", "at_the_end": {"neighbours": {"Ru": {"count": 7, "shortest_Å": 2.37, "mean_Å": 2.92}, "Ta": {"count": 6, "shortest_Å": 2.72, "mean_Å": 3.02}}, "charge_e": 1.1, "volume_Å³": 13.3, "moment_μB": 0.0}, "jump_Å": 2.42, "neighbours_left_behind": 8, "other_atoms_that_moved_over_1_Å": ["Ru 1.7"], "band": [[0.0, 0.0], [0.5, 0.18], [0.9, 0.33], [1.2, 0.67], [1.6, 0.89], [2.0], [2.2, 0.95], [2.4, 0.87]], "other_bands'_tops_eV": ["0.98", "1.19", "2.12 (unfinished)"], "moved_with_spin": false, "rise_in_the_cell's_pressure_from_start_to_top_GPa": 0.4}, "notes_on_the_results": {"doubts": ["The end lies under 0.05 eV below the top, on the band or in the single points, so the guest may fall straight back."]}}], "run_times": ["a search for paths on the learned potential PET-MAD-S 1.6 (101 atoms): 3,751 s on 16 vCPUs (AMD EPYC).", "r²SCAN relaxations and elastic bands in our DFT code, for a guest in a void, 13 runs (101 atoms): 48 to 168 s each on one H100.", "searches for saddles and their ends with a learned potential, and not DFT, 7 runs (101 atoms): 5 to 104 s each on one shared H100.", "searches for lower electronic states, and single points in r²SCAN, PBEsol and RPBE, in our DFT code, 6 runs (101 atoms): 147 to 176 s each on one H100.", "a search for paths on the learned potential PET-MAD-S 1.6 (101 atoms): 1,407 s on 4 vCPUs (Intel Xeon).", "r²SCAN relaxation of an element's crystal in our DFT code (2 atoms): 12 s on 8 vCPUs (AMD EPYC).", "PBEsol relaxation of an element's crystal in our DFT code (2 atoms): 8 s on 8 vCPUs (AMD EPYC).", "RPBE relaxation of an element's crystal in our DFT code (2 atoms): 9 s on 8 vCPUs (AMD EPYC).", "searches for lower electronic states, and single points in r²SCAN, PBEsol and RPBE, in our DFT code, 3 runs (100 atoms): 46 to 56 s each on one H200."]}